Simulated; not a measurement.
{"formula": "MgSO4", "space_group": "I4_1/amd", "property": "relaxed structure and formation energy", "method": {"name": "r²SCAN", "program": "dft", "known_error": "On oxides and halides in our tests, it missed measured formation enthalpies by 0.07 eV per atom and volumes by 1% on average. Its competing phases and elements may have used any of our builds. Put on one zero, their energies agreed within 0.13 meV per atom in nine of ten, but about one magnetic run in fifty ended in another state."}, "notes": ["A learned potential took the relaxation's first steps, and DFT finished it. No distortion of lower symmetry was looked for, except any that an order of spins or orbitals brings, so the crystal may be unstable against one.", "The hull is built from a list of measured and predicted phases of these elements, in the same method. Most of those were relaxed by a learned potential and then loosely by DFT, which in a few left the potential's cell as it was.", "The formation energy is relative to hcp Mg, orthorhombic S₈ and O₂ molecules.", "The gap in r²SCAN is typically 20 to 30% too narrow, by our tests."], "values": {"formation_energy_eV_per_atom": -2.05, "energy_above_hull_meV_per_atom": 73, "cohesive_energy_eV_per_atom": 4.72, "band_gap_eV": 6.75, "gap_is_direct": true, "least_direct_gap_eV": 6.75, "density_g_per_cm3": 3.27, "volume_Å3_per_atom": 10.18, "magnetic_order": "none", "dimensions_of_bonding": 3, "is_polar": false, "nearest_neighbours_Å": {"S–O": 1.48, "Mg–O": 2.17}, "neighbours": {"Mg": "8 O (4 at 2.17 and 4 at 2.26 Å) [distorted MgO₈ triangular dodecahedron]", "S": "4 O at 1.48 Å", "O": "1 S at 1.48 Å and 2 Mg at 2.17 and 2.26 Å"}, "shortest_distances_of_other_pairs_Å": {"Mg–Mg": 3.57}, "lowest_mixture_of_other_formulas": [{"formula": "Mg3O(SO4)2", "space_group": "P2_1/m", "share_of_atoms": 0.583, "formation_energy_eV_per_atom": -2.224, "structure_is_by_analogy": true}, {"formula": "MgS2O7", "space_group": "P-1", "share_of_atoms": 0.417, "formation_energy_eV_per_atom": -1.793, "structure_is_from": "the Materials Project"}], "energy_above_that_mixture_meV_per_atom": -6}, "measured": ["Measured on MgSO4 (phase not stated): cohesive energy 2708.1 kJ/mol, or 4.6779 eV per atom (298 K).", "Measured on MgSO4 (phase not stated): cohesive energy 4.668 eV per atom (from formation enthalpy).", "Measured on MgSO4 (phase not stated): cohesive energy 2708.1 kJ/mol (298 K).", "Measured on MgSO4 (orthorhombic): density 2.93 g/cm³ (observed density).", "Measured on MgSO4 (orthorhombic): density 2.93 g/cm³.", "Measured on MgSO4 (phase not stated): formation enthalpy -1278 kJ/mol (298 K).", "Measured on MgSO4 (Cmcm): formation enthalpy -1284.9 kJ/mol (298 K).", "Measured on MgSO4 (phase not stated): formation enthalpy -1278 kJ/mol, or -2.208 eV/atom (298 K).", "Measured on MgSO4 (Pnma): volume 11.35 Å³/atom (293 K, diffraction).", "Measured on MgSO4 (Pnma): volume 11.35 Å³/atom (diffraction).", "Measured on MgSO4 (Pnma): volume 11.30 Å³/atom (4 K, diffraction)."], "structure": {"origin_choice": 2, "cell": {"a": 6.55, "c": 5.695}, "sites": [["Mg", "4a", 0, 0.75, 0.125], ["S", "4b", 0, 0.25, 0.375], ["O", "16h", 0, 0.0722, 0.2151]], "relaxed_in": "r²SCAN", "before_relaxation": {"source": "a calculated one from the Open Quantum Materials Database", "space_group": "I4_1/amd", "origin_choice": 2, "cell": {"a": 6.417, "c": 5.715}, "sites": [["Mg", "4a", 0, 0.75, 0.125], ["S", "4b", 0, 0.25, 0.375], ["O", "16h", 0, 0.0684, 0.2155]]}}, "notes_on_the_results": {"notes": ["Through its 8 O, Mg shares edges with 4 Mg and 2 S, and corners with 4 S. Through its 4 O, S shares edges with 2 Mg, and corners with 4 Mg.", "The crystal lies 73 meV per atom above another structure of this formula, a measured one (COD 2300128) in space group Cmcm. That structure has a formation energy of −2.123 eV per atom and 11.0 Å³ per atom, and is listed with 12 atoms in its primitive cell. On its own mesh of k-points, that structure's gap is 6.6 eV in r²SCAN.", "No moments survive from a start with parallel spins.", "The band gap is direct, at Γ."]}, "run_times": {"relaxation_and_ground_state": ["The learned potential PET-MAD, first guess at the structure, which DFT may not use (12 atoms): 15 s on 4 vCPUs (AMD EPYC).", "r²SCAN single point, 2 runs (12 atoms): 10 s (7×7×7 k-mesh) and 11 s (72 k-points, spin-polarised) on 4 vCPUs (Intel Xeon).", "r²SCAN relaxation (12 atoms, 72 k-points, 7 steps): 14 s on 4 vCPUs (Intel Xeon).", "r²SCAN single point with band energies, 3 runs (12 atoms, 72 k-points): from 7 s (bands at 8 k-points) to 10 s (bands at 59 k-points) on 4 vCPUs (Intel Xeon), summing to 24 s.", "Together these used 4.9 vCPU-minutes."]}}